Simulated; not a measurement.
{"series": "On amorphous HfOF₂, Al(CH₃)₂L hands one L to one Hf atom, and leaves with one of the surface's halogen atoms", "what_changes": "the ligand L", "about": "These values are gathered from the members' own records, and the series may have further members that aren't given here. A pair of members is compared in the methods that have both. The methods disagree on it if two put it in opposite orders, each by more than any stated margin, and it's otherwise too close to tell if one is within that margin. Signs are counted likewise. A percentage is null where the mean size is within the margin. Agreement between methods doesn't show that they're right.", "quantities": [{"quantity": "the barrier from the lowest earlier minimum on the surface to the saddle, in eV", "methods_and_checks": ["A model of a step in thermal atomic layer etching. Materials and reagents are varied systematically, so this pair needn't be a known or workable etch. A star marks what is bound to the surface. Each gas is the one written molecule, though some would condense or form dimers, as those of Al and Ga do strongly. Plane-wave PAW DFT on slabs in the DFT code, with no zero-point terms. A learned potential proposed the structures, r²SCAN+rVV10 converged them, and any other method is a single point on those. This sort missed our check against the temperatures at which chlorosilanes begin to exchange Cl for F on fluoride powders, which tests only an order. Over 14 cases, the path's highest point over the free reagent in r²SCAN+rVV10 put 16 of 22 like pairs (73%) in the measured order, where the mark was 75% and chance gives 50%. No other reagent or sort of surface was tested. Si(CH₃)₄, which doesn't react, lay above SiCl₄ on 5 of the 5 fluorides that have both values, where the mark was 5 of 6. No single step's measured barrier was found. RPBE has no dispersion term, so can put a state that dispersion binds, as it does a large adsorbed molecule, far too high. The methods' agreement is therefore also counted without it. A search with twice the effort and another seed led DFT to a highest saddle or a product over 0.1 eV lower in 8 of 28 repeated cases (by up to 1.19 eV), and to another sort of outcome in 3. On bare oxides alone, it found a lower one in 4 of 7. "], "members": [{"member": "CH₃", "note": "F* + Al(CH₃)₃ → CH₃* + AlF(CH₃)₂. Al goes to a terminal F of the same Hf atom. The Al–F bond is already made at the path's start, and its forming may have a barrier. In r²SCAN+rVV10 this path's own products lie 1.2 eV above the saddle. No path was converged up to one of its minima, so a higher saddle may lie there. Its starting surface lies 0.2 eV above its lowest form. Its own record lists a doubt. It counts from the gas bound at another site.", "r²SCAN+rVV10": 0.48, "HSE06-D3(BJ)": 0.6, "rev-vdW-DF2": 0.5, "RPBE": 0.33, "ωB97M-V": 0.5}, {"member": "Cl", "note": "F* + AlCl(CH₃)₂ → Cl* + AlF(CH₃)₂. Al goes to a terminal F of the same Hf atom. The Al–F bond is already made at the path's start, and its forming may have a barrier. In r²SCAN+rVV10 this path's own products lie 1.4 eV above the saddle. No path was converged up to one of its minima, so a higher saddle may lie there. Its starting surface lies 0.2 eV above its lowest form. Its own record lists a doubt. It counts from the gas bound at another site. Its saddle is very loose, or another motion's.", "r²SCAN+rVV10": 0.64, "HSE06-D3(BJ)": 0.71, "rev-vdW-DF2": 0.57, "RPBE": 0.26, "ωB97M-V": 0.65}], "agreement": {"margin": 0.03, "all methods but RPBE": {"on_each_member's_sign": {"agree": 2, "disagree": 0}, "on_each_pair's_order": {"agree": 1, "disagree": 0}}, "all methods": {"on_each_member's_sign": {"agree": 2, "disagree": 0}, "on_each_pair's_order": {"agree": 0, "disagree": 1}}, "HSE06-D3(BJ) against r²SCAN+rVV10": {"on_each_member's_sign": {"agree": 2, "disagree": 0}, "on_each_pair's_order": {"agree": 1, "disagree": 0}, "mean_difference": 0.095, "mean_absolute_difference_as_percent_of_the_mean_size": 17.0, "mean_absolute_difference_in_changes_between_members_as_percent_of_their_mean_size": 31.3}, "rev-vdW-DF2 against r²SCAN+rVV10": {"on_each_member's_sign": {"agree": 2, "disagree": 0}, "on_each_pair's_order": {"agree": 1, "disagree": 0}, "mean_difference": -0.025, "mean_absolute_difference_as_percent_of_the_mean_size": 8.0, "mean_absolute_difference_in_changes_between_members_as_percent_of_their_mean_size": 56.3}, "ωB97M-V against r²SCAN+rVV10": {"on_each_member's_sign": {"agree": 2, "disagree": 0}, "on_each_pair's_order": {"agree": 1, "disagree": 0}, "mean_difference": 0.015, "mean_absolute_difference_as_percent_of_the_mean_size": 2.7, "mean_absolute_difference_in_changes_between_members_as_percent_of_their_mean_size": 6.3}, "RPBE against r²SCAN+rVV10": {"on_each_member's_sign": {"agree": 2, "disagree": 0}, "on_each_pair's_order": {"agree": 0, "disagree": 1}, "mean_difference": -0.265, "mean_absolute_difference_as_percent_of_the_mean_size": 47.3, "mean_absolute_difference_in_changes_between_members_as_percent_of_their_mean_size": 143.8}}}, {"quantity": "the largest rise on the whole way from the reactants to the products, any desorption included, in eV", "methods_and_checks": ["A model of a step in thermal atomic layer etching. Materials and reagents are varied systematically, so this pair needn't be a known or workable etch. A star marks what is bound to the surface. Each gas is the one written molecule, though some would condense or form dimers, as those of Al and Ga do strongly. Plane-wave PAW DFT on slabs in the DFT code, with no zero-point terms. A learned potential proposed the structures, r²SCAN+rVV10 converged them, and any other method is a single point on those. This sort missed our check against the temperatures at which chlorosilanes begin to exchange Cl for F on fluoride powders, which tests only an order. Over 14 cases, the path's highest point over the free reagent in r²SCAN+rVV10 put 16 of 22 like pairs (73%) in the measured order, where the mark was 75% and chance gives 50%. No other reagent or sort of surface was tested. Si(CH₃)₄, which doesn't react, lay above SiCl₄ on 5 of the 5 fluorides that have both values, where the mark was 5 of 6. No single step's measured barrier was found. RPBE has no dispersion term, so can put a state that dispersion binds, as it does a large adsorbed molecule, far too high. The methods' agreement is therefore also counted without it. A search with twice the effort and another seed led DFT to a highest saddle or a product over 0.1 eV lower in 8 of 28 repeated cases (by up to 1.19 eV), and to another sort of outcome in 3. On bare oxides alone, it found a lower one in 4 of 7. "], "members": [{"member": "CH₃", "note": "F* + Al(CH₃)₃ → CH₃* + AlF(CH₃)₂. Al goes to a terminal F of the same Hf atom. The Al–F bond is already made at the path's start, and its forming may have a barrier. In r²SCAN+rVV10 this path's own products lie 1.2 eV above the saddle. No path was converged up to one of its minima, so a higher saddle may lie there. Its starting surface lies 0.2 eV above its lowest form. In r²SCAN+rVV10 it is the leaving molecule's desorption (with any later settling of the surface), after the exchange, from the most strongly bound state that a separate search found, into which no path was calculated. Along the path alone it's 2.04 eV. Its own record lists a doubt.", "r²SCAN+rVV10": 2.39, "HSE06-D3(BJ)": 2.29, "rev-vdW-DF2": 1.96, "RPBE": 1.03, "ωB97M-V": 2.38}, {"member": "Cl", "note": "F* + AlCl(CH₃)₂ → Cl* + AlF(CH₃)₂. Al goes to a terminal F of the same Hf atom. The Al–F bond is already made at the path's start, and its forming may have a barrier. In r²SCAN+rVV10 this path's own products lie 1.4 eV above the saddle. No path was converged up to one of its minima, so a higher saddle may lie there. Its starting surface lies 0.2 eV above its lowest form. In r²SCAN+rVV10 it is the leaving molecule's desorption (with any later settling of the surface), after the exchange, from the most strongly bound state that was found, into which no path was calculated. Along the path alone it's 2.06 eV. Its own record lists a doubt.", "r²SCAN+rVV10": 2.22, "HSE06-D3(BJ)": 2.07, "rev-vdW-DF2": 1.75, "RPBE": 0.76, "ωB97M-V": 2.19}], "agreement": {"margin": 0.03, "all methods but RPBE": {"on_each_member's_sign": {"agree": 2, "disagree": 0}, "on_each_pair's_order": {"agree": 1, "disagree": 0}}, "all methods": {"on_each_member's_sign": {"agree": 2, "disagree": 0}, "on_each_pair's_order": {"agree": 1, "disagree": 0}}, "HSE06-D3(BJ) against r²SCAN+rVV10": {"on_each_member's_sign": {"agree": 2, "disagree": 0}, "on_each_pair's_order": {"agree": 1, "disagree": 0}, "mean_difference": -0.125, "mean_absolute_difference_as_percent_of_the_mean_size": 5.4, "mean_absolute_difference_in_changes_between_members_as_percent_of_their_mean_size": 29.4}, "rev-vdW-DF2 against r²SCAN+rVV10": {"on_each_member's_sign": {"agree": 2, "disagree": 0}, "on_each_pair's_order": {"agree": 1, "disagree": 0}, "mean_difference": -0.45, "mean_absolute_difference_as_percent_of_the_mean_size": 19.5, "mean_absolute_difference_in_changes_between_members_as_percent_of_their_mean_size": 23.5}, "ωB97M-V against r²SCAN+rVV10": {"on_each_member's_sign": {"agree": 2, "disagree": 0}, "on_each_pair's_order": {"agree": 1, "disagree": 0}, "mean_difference": -0.02, "mean_absolute_difference_as_percent_of_the_mean_size": 0.9, "mean_absolute_difference_in_changes_between_members_as_percent_of_their_mean_size": 11.8}, "RPBE against r²SCAN+rVV10": {"on_each_member's_sign": {"agree": 2, "disagree": 0}, "on_each_pair's_order": {"agree": 1, "disagree": 0}, "mean_difference": -1.41, "mean_absolute_difference_as_percent_of_the_mean_size": 61.2, "mean_absolute_difference_in_changes_between_members_as_percent_of_their_mean_size": 58.8}}}, {"quantity": "the saddle's energy from the gas, in eV", "methods_and_checks": ["A model of a step in thermal atomic layer etching. Materials and reagents are varied systematically, so this pair needn't be a known or workable etch. A star marks what is bound to the surface. Each gas is the one written molecule, though some would condense or form dimers, as those of Al and Ga do strongly. Plane-wave PAW DFT on slabs in the DFT code, with no zero-point terms. A learned potential proposed the structures, r²SCAN+rVV10 converged them, and any other method is a single point on those. This sort missed our check against the temperatures at which chlorosilanes begin to exchange Cl for F on fluoride powders, which tests only an order. Over 14 cases, the path's highest point over the free reagent in r²SCAN+rVV10 put 16 of 22 like pairs (73%) in the measured order, where the mark was 75% and chance gives 50%. No other reagent or sort of surface was tested. Si(CH₃)₄, which doesn't react, lay above SiCl₄ on 5 of the 5 fluorides that have both values, where the mark was 5 of 6. No single step's measured barrier was found. RPBE has no dispersion term, so can put a state that dispersion binds, as it does a large adsorbed molecule, far too high. The methods' agreement is therefore also counted without it. A search with twice the effort and another seed led DFT to a highest saddle or a product over 0.1 eV lower in 8 of 28 repeated cases (by up to 1.19 eV), and to another sort of outcome in 3. On bare oxides alone, it found a lower one in 4 of 7. "], "members": [{"member": "CH₃", "note": "F* + Al(CH₃)₃ → CH₃* + AlF(CH₃)₂. Al goes to a terminal F of the same Hf atom. The Al–F bond is already made at the path's start, and its forming may have a barrier. In r²SCAN+rVV10 this path's own products lie 1.2 eV above the saddle. No path was converged up to one of its minima, so a higher saddle may lie there. Its starting surface lies 0.2 eV above its lowest form. Its own record lists a doubt.", "r²SCAN+rVV10": -0.98, "HSE06-D3(BJ)": -0.87, "rev-vdW-DF2": -0.63, "RPBE": 0.36, "ωB97M-V": -0.98}, {"member": "Cl", "note": "F* + AlCl(CH₃)₂ → Cl* + AlF(CH₃)₂. Al goes to a terminal F of the same Hf atom. The Al–F bond is already made at the path's start, and its forming may have a barrier. In r²SCAN+rVV10 this path's own products lie 1.4 eV above the saddle. No path was converged up to one of its minima, so a higher saddle may lie there. Its starting surface lies 0.2 eV above its lowest form. Its own record lists a doubt. Its saddle is very loose, or another motion's.", "r²SCAN+rVV10": -1.37, "HSE06-D3(BJ)": -1.29, "rev-vdW-DF2": -1.07, "RPBE": -0.2, "ωB97M-V": -1.37}], "agreement": {"margin": 0.03, "all methods but RPBE": {"on_each_member's_sign": {"agree": 2, "disagree": 0}, "on_each_pair's_order": {"agree": 1, "disagree": 0}}, "all methods": {"on_each_member's_sign": {"agree": 1, "disagree": 1}, "on_each_pair's_order": {"agree": 1, "disagree": 0}}, "HSE06-D3(BJ) against r²SCAN+rVV10": {"on_each_member's_sign": {"agree": 2, "disagree": 0}, "on_each_pair's_order": {"agree": 1, "disagree": 0}, "mean_difference": 0.095, "mean_absolute_difference_as_percent_of_the_mean_size": 8.1, "mean_absolute_difference_in_changes_between_members_as_percent_of_their_mean_size": 7.7}, "rev-vdW-DF2 against r²SCAN+rVV10": {"on_each_member's_sign": {"agree": 2, "disagree": 0}, "on_each_pair's_order": {"agree": 1, "disagree": 0}, "mean_difference": 0.325, "mean_absolute_difference_as_percent_of_the_mean_size": 27.7, "mean_absolute_difference_in_changes_between_members_as_percent_of_their_mean_size": 12.8}, "ωB97M-V against r²SCAN+rVV10": {"on_each_member's_sign": {"agree": 2, "disagree": 0}, "on_each_pair's_order": {"agree": 1, "disagree": 0}, "mean_difference": 0.0, "mean_absolute_difference_as_percent_of_the_mean_size": 0.0, "mean_absolute_difference_in_changes_between_members_as_percent_of_their_mean_size": 0.0}, "RPBE against r²SCAN+rVV10": {"on_each_member's_sign": {"agree": 1, "disagree": 1}, "on_each_pair's_order": {"agree": 1, "disagree": 0}, "mean_difference": 1.25, "mean_absolute_difference_as_percent_of_the_mean_size": 106.8, "mean_absolute_difference_in_changes_between_members_as_percent_of_their_mean_size": 43.6}}}, {"quantity": "the adsorption energy, in eV", "methods_and_checks": ["A model of a step in thermal atomic layer etching. Materials and reagents are varied systematically, so this pair needn't be a known or workable etch. A star marks what is bound to the surface. Each gas is the one written molecule, though some would condense or form dimers, as those of Al and Ga do strongly. Plane-wave PAW DFT on slabs in the DFT code, with no zero-point terms. A learned potential proposed the structures, r²SCAN+rVV10 converged them, and any other method is a single point on those. This sort missed our check against the temperatures at which chlorosilanes begin to exchange Cl for F on fluoride powders, which tests only an order. Over 14 cases, the path's highest point over the free reagent in r²SCAN+rVV10 put 16 of 22 like pairs (73%) in the measured order, where the mark was 75% and chance gives 50%. No other reagent or sort of surface was tested. Si(CH₃)₄, which doesn't react, lay above SiCl₄ on 5 of the 5 fluorides that have both values, where the mark was 5 of 6. No single step's measured barrier was found. RPBE has no dispersion term, so can put a state that dispersion binds, as it does a large adsorbed molecule, far too high. The methods' agreement is therefore also counted without it. A search with twice the effort and another seed led DFT to a highest saddle or a product over 0.1 eV lower in 8 of 28 repeated cases (by up to 1.19 eV), and to another sort of outcome in 3. On bare oxides alone, it found a lower one in 4 of 7. "], "members": [{"member": "CH₃", "note": "F* + Al(CH₃)₃ → CH₃* + AlF(CH₃)₂. The gas is bound as an adduct, by its Al to the surface's F. Its starting surface lies 0.2 eV above its lowest form. Its own record lists a doubt.", "r²SCAN+rVV10": -1.47, "HSE06-D3(BJ)": -1.46, "rev-vdW-DF2": -1.13, "RPBE": 0.03, "ωB97M-V": -1.47}, {"member": "Cl", "note": "F* + AlCl(CH₃)₂ → Cl* + AlF(CH₃)₂. The gas is bound as an adduct, by its Al to the surface's F. Its starting surface lies 0.2 eV above its lowest form. Its own record lists a doubt.", "r²SCAN+rVV10": -2.01, "HSE06-D3(BJ)": -2.0, "rev-vdW-DF2": -1.64, "RPBE": -0.46, "ωB97M-V": -2.02}], "agreement": {"margin": 0.03, "all methods but RPBE": {"on_each_member's_sign": {"agree": 2, "disagree": 0}, "on_each_pair's_order": {"agree": 1, "disagree": 0}}, "all methods": {"on_each_member's_sign": {"agree": 1, "disagree": 0, "too_close_to_tell": 1}, "on_each_pair's_order": {"agree": 1, "disagree": 0}}, "HSE06-D3(BJ) against r²SCAN+rVV10": {"on_each_member's_sign": {"agree": 2, "disagree": 0}, "on_each_pair's_order": {"agree": 1, "disagree": 0}, "mean_difference": 0.01, "mean_absolute_difference_as_percent_of_the_mean_size": 0.6, "mean_absolute_difference_in_changes_between_members_as_percent_of_their_mean_size": 0.0}, "rev-vdW-DF2 against r²SCAN+rVV10": {"on_each_member's_sign": {"agree": 2, "disagree": 0}, "on_each_pair's_order": {"agree": 1, "disagree": 0}, "mean_difference": 0.355, "mean_absolute_difference_as_percent_of_the_mean_size": 20.4, "mean_absolute_difference_in_changes_between_members_as_percent_of_their_mean_size": 5.6}, "ωB97M-V against r²SCAN+rVV10": {"on_each_member's_sign": {"agree": 2, "disagree": 0}, "on_each_pair's_order": {"agree": 1, "disagree": 0}, "mean_difference": -0.005, "mean_absolute_difference_as_percent_of_the_mean_size": 0.3, "mean_absolute_difference_in_changes_between_members_as_percent_of_their_mean_size": 1.9}, "RPBE against r²SCAN+rVV10": {"on_each_member's_sign": {"agree": 1, "disagree": 0, "too_close_to_tell": 1}, "on_each_pair's_order": {"agree": 1, "disagree": 0}, "mean_difference": 1.52, "mean_absolute_difference_as_percent_of_the_mean_size": 87.6, "mean_absolute_difference_in_changes_between_members_as_percent_of_their_mean_size": 9.3}}}, {"quantity": "the reaction energy, in eV", "methods_and_checks": ["A model of a step in thermal atomic layer etching. Materials and reagents are varied systematically, so this pair needn't be a known or workable etch. A star marks what is bound to the surface. Each gas is the one written molecule, though some would condense or form dimers, as those of Al and Ga do strongly. Plane-wave PAW DFT on slabs in the DFT code, with no zero-point terms. A learned potential proposed the structures, r²SCAN+rVV10 converged them, and any other method is a single point on those. This sort missed our check against the temperatures at which chlorosilanes begin to exchange Cl for F on fluoride powders, which tests only an order. Over 14 cases, the path's highest point over the free reagent in r²SCAN+rVV10 put 16 of 22 like pairs (73%) in the measured order, where the mark was 75% and chance gives 50%. No other reagent or sort of surface was tested. Si(CH₃)₄, which doesn't react, lay above SiCl₄ on 5 of the 5 fluorides that have both values, where the mark was 5 of 6. No single step's measured barrier was found. RPBE has no dispersion term, so can put a state that dispersion binds, as it does a large adsorbed molecule, far too high. The methods' agreement is therefore also counted without it. A search with twice the effort and another seed led DFT to a highest saddle or a product over 0.1 eV lower in 8 of 28 repeated cases (by up to 1.19 eV), and to another sort of outcome in 3. On bare oxides alone, it found a lower one in 4 of 7. "], "members": [{"member": "CH₃", "note": "F* + Al(CH₃)₃ → CH₃* + AlF(CH₃)₂. The surfaces before and after are each in the lowest form that was found with the ligand on that atom, and not the path's own. Any moves count from a rebuilt surface, 0.24 eV below the prepared one in r²SCAN+rVV10, in which the Hf atom has moved 2.1 Å and has 6 F and 1 O as neighbours. r²SCAN+rVV10 chose those forms, and in RPBE the path's own starting surface is lower, and in RPBE the path's own product is lower. Its own record lists a doubt.", "r²SCAN+rVV10": 0.26, "rev-vdW-DF2": 0.27, "RPBE": 0.35, "HSE06-D3(BJ)": 0.25, "ωB97M-V": 0.24}, {"member": "Cl", "note": "F* + AlCl(CH₃)₂ → Cl* + AlF(CH₃)₂. The surfaces before and after are each in the lowest form that was found with the ligand on that atom, and not the path's own. Any moves count from a rebuilt surface, 0.24 eV below the prepared one in r²SCAN+rVV10, in which the Hf atom has moved 2.1 Å and has 6 F and 1 O as neighbours. r²SCAN+rVV10 chose those forms, and in RPBE the path's own starting surface is lower, and in RPBE the path's own product is lower. Its own record lists a doubt.", "r²SCAN+rVV10": 0.03, "rev-vdW-DF2": 0.02, "RPBE": 0.1, "HSE06-D3(BJ)": 0.0, "ωB97M-V": 0.02}], "agreement": {"margin": 0.03, "all methods but RPBE": {"on_each_member's_sign": {"agree": 1, "disagree": 0, "too_close_to_tell": 1}, "on_each_pair's_order": {"agree": 1, "disagree": 0}}, "all methods": {"on_each_member's_sign": {"agree": 1, "disagree": 0, "too_close_to_tell": 1}, "on_each_pair's_order": {"agree": 1, "disagree": 0}}, "rev-vdW-DF2 against r²SCAN+rVV10": {"on_each_member's_sign": {"agree": 1, "disagree": 0, "too_close_to_tell": 1}, "on_each_pair's_order": {"agree": 1, "disagree": 0}, "mean_difference": 0.0, "mean_absolute_difference_as_percent_of_the_mean_size": 6.9, "mean_absolute_difference_in_changes_between_members_as_percent_of_their_mean_size": 8.7}, "HSE06-D3(BJ) against r²SCAN+rVV10": {"on_each_member's_sign": {"agree": 1, "disagree": 0, "too_close_to_tell": 1}, "on_each_pair's_order": {"agree": 1, "disagree": 0}, "mean_difference": -0.02, "mean_absolute_difference_as_percent_of_the_mean_size": 13.8, "mean_absolute_difference_in_changes_between_members_as_percent_of_their_mean_size": 8.7}, "ωB97M-V against r²SCAN+rVV10": {"on_each_member's_sign": {"agree": 1, "disagree": 0, "too_close_to_tell": 1}, "on_each_pair's_order": {"agree": 1, "disagree": 0}, "mean_difference": -0.015, "mean_absolute_difference_as_percent_of_the_mean_size": 10.3, "mean_absolute_difference_in_changes_between_members_as_percent_of_their_mean_size": 4.3}, "RPBE against r²SCAN+rVV10": {"on_each_member's_sign": {"agree": 1, "disagree": 0, "too_close_to_tell": 1}, "on_each_pair's_order": {"agree": 1, "disagree": 0}, "mean_difference": 0.08, "mean_absolute_difference_as_percent_of_the_mean_size": 55.2, "mean_absolute_difference_in_changes_between_members_as_percent_of_their_mean_size": 8.7}}}]}